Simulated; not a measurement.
{"reaction": "[VO(H₂O)₅]²⁺ + C₃H₂O₄²⁻ ⇌ [VO(C₃H₂O₄)(H₂O)₃] + 2 H₂O", "what": "Binding of C₃H₂O₄²⁻, to give V(IV) with 1 × malonate, at a net charge of 0", "ligand": {"name": "malonate", "as_a_neutral_molecule": "C₃H₄O₄", "SMILES_without_its_movable_protons,_and_with_its_donors_numbered": "[O-:1]C(=[O:2])CC([O-:3])=[O:4]"}, "about": "An equilibrium in water at 25 °C and infinite dilution, of the sort that decides what wet etches, cleans and polishes dissolve and keep in solution. A complex here has one central atom, and is given in its lowest form found, with whatever number of bound waters that has. Ions and ligands are crossed to fill series, so many of these species would really precipitate, polymerise or react further, or form too slowly to be seen, and none of that is considered.", "series": ["Binding of C₃H₂O₄²⁻, to give M(IV) with 1 × malonate, at a net charge of 0", "Binding of L, with a charge of −2, to give V(IV) with 1 × L, at a net charge of 0", "Binding of C₃H₂O₄²⁻, to give V(IV) with n × malonate, at a net charge of +2 − 2n"], "method": {"solvent": "There are two models of the water, both inside a continuum. The fuller one gives each solute 12 explicit outer waters, beyond any that are bound to its centre. The other has no outer waters. The continuum has no hydrogen bonds, and hydrates small or highly charged ions too weakly, so without outer waters a reaction that neutralises charge is often too favourable by many powers of ten.", "structures": "The learned potential OrbMol-v2, with a cheap continuum and corrections from DFT, searched the number of bound waters, the donors, the protons' places, the shape and the conformation. The lowest forms were then relaxed in B3LYP-D4 by PySCF, in C-PCM water with SMD's radii, with def2-SVP on H to F, def2-TZVP on heavier atoms (less the main groups' f functions), and diffuse functions on N, chalcogens and halogens. They were ranked by their free energy in ωB97M-V, the main method, less 8 kJ/mol for each bound water, which is our estimate of its gain from outer waters. The lowest was given outer waters, as were any close second and any likely form with one or two more bound waters, which may last only among outer ones. The lowest of those was then taken, by that method and the potential's vibrations, or by DFT's own where those were in doubt. It's used in every method. The model with no outer waters uses the form from which that cluster was begun, which needn't be its own lowest. Except under its clusters, a species is described below as it is with no outer waters.", "outer_waters": "The learned potential searched about 250 arrangements of the outer waters on that form, and B3LYP-D4 relaxed the whole of the likeliest cluster in which the solute keeps its protons and ligands. Its vibrations are from one-sided differences of DFT's forces, less the potential's estimate of their anharmonic error. A solute X has the chemical potential of X(H₂O)₁₂, less that of (H₂O)₁₂ at a twelfth of the liquid's concentration. One minimum so stands for the liquid's many arrangements. Bound waters may come off as it relaxes, which leaves more than 12 outer ones, and those further ones are subtracted at water's own chemical potential. The solute's conformation isn't searched again among the waters, so it may keep an inner hydrogen bond that they would really open. A free ligand, or an ion with only water's ligands, usually has the mean of two or three independent searches. Any CCSD(T) value with outer waters is ωB97M-V's, plus what CCSD(T) changes in the reaction without them, in which each proton is for this counted as H₃O⁺ less H₂O. There is none if a species has another form among the waters.", "free_energies": "All methods share the terms for nuclear motion: a rigid rotor with B3LYP-D4's unscaled harmonic vibrations, from differences of its forces, with Grimme's free-rotor entropy for modes under about 100 cm⁻¹. Small imaginary wavenumbers, which waters' nearly free turns often give, count as real. The terms include the spin's multiplicity and the symmetry number, which for a complex and its clusters is that of its donors on the nearest ideal polyhedron, halved if it's chiral and its ligand isn't. A linear complex has the whole molecule's, if that is larger. Other forms, conformers and orbital degeneracy aren't counted. Solutes are at 1 mol/L, and water is the pure liquid.", "energies": "Final energies are single points by PySCF, in the def2-TZVPD basis with density fitting, in SMD's continuum of water at 25 °C, with SMD18's radii for Br and I and at least 2 Å for each metal. Elements past Kr have def2's scalar-relativistic core potentials, and there is no other relativity, no spin–orbit coupling and no counterpoise correction. The second continuum is C-PCM, with 1.2 times the van der Waals radii (1.32 Å for H, and at least 2.4 Å for metals) and no surface tensions. The values in a vacuum are on the same structures. There most ions with two or more negative charges don't bind their last electrons, which only the basis holds in. Open shells are unrestricted. Several fillings of the centre's open shell were tried where its levels lie close.", "water": "With outer waters, a water molecule's chemical potential is the step from (H₂O)₁₂ to (H₂O)₁₃, by the means of about 16 searches of each. Without them, it's that of one molecule in the continuum, at 55.34 mol/L.", "properties": "Charges, spins and Wiberg's bond orders are of ωB97M-V's orbitals in SMD, in intrinsic atomic orbitals that are built on the free atoms' Hartree–Fock orbitals. The frontier levels are that calculation's too, where the lowest empty one is often a diffuse state, and the dipole is about the centre of mass.", "tests": "Of 464 species that were searched again with twice the starts, 13 came out over 14 kJ/mol lower with outer waters, which is 2.5 powers of ten in a constant, and 13 as much higher. The largest fall was 25 kJ/mol. Of 925 searches of outer waters on ions that had several, 1 ended over 25 kJ/mol above their middle one, or the lower of two. Such a stray is left out, but wouldn't be noticed in a complex with a ligand, which nearly always has only one. In 189 reactions with no outer waters, ωB97M-V/def2-QZVPPD was 2.9 kJ/mol from the main method on average (4.2% of their free energies' mean size). In 189 reactions with no outer waters, ωB97M-V by Psi4 was 0.9 kJ/mol from the main method on average (1.3% of their free energies' mean size).", "runs": "The runs below include those on rival forms, whose warnings needn't apply to the forms that are used."}, "doubts": ["Some of these results are doubtful; see the notes after them."], "results": [{"model": "with 12 outer waters", "equation": "[VO(H₂O)₅]²⁺ + C₃H₂O₄²⁻ ⇌ [VO(C₃H₂O₄)(H₂O)₃] + 2 H₂O", "known_error": "Against 553 binding constants that were measured, or follow from measured constants, ωB97M-V's values with 12 outer waters were 2.5 powers of ten off on average (50% of their mean size), with a mean error of +1.8. The other methods' average misses were: PBE0-D3(BJ) 3.3, r²SCAN-D4 2.9, CCSD(T) 2.5 (on 131). Between like-charged cases that differ only in the ion or the ligand, the 2741 changes were off by 67% of their measured mean size, and 92% of the 1754 of a power of ten or more had the right sign. Within one oxidation state, the 2708 changes were off by 67% of their measured mean size, and 92% of the 1736 of a power of ten or more had the right sign. The check of ωB97M-V, whose marks were 2 powers of ten, 50% and 85%, was missed. For the 172 with a ligand that we class, like this one, as binding by two donors, the mean error was +2.3, with a standard deviation of 1.8. For the 77 with this case's charges, the mean error was +2.1, with a standard deviation of 2.1. For the 6 with this ion, the mean error was +0.5, with a standard deviation of 1.4. For the 6 with this ligand, the mean error was +1.2, with a standard deviation of 2.1.", "scatter": "Independent searches of one solute's outer waters scatter by about 6 kJ/mol, which here is a standard deviation of about 1.3 in the value.", "log₁₀ K of binding": {"ωB97M-V": 10.0, "PBE0-D3(BJ)": 11.8, "r²SCAN-D4": 11.5}, "agreement": "The 3 methods agree in sign, and span 1.8, or 18% of ωB97M-V's value. They share the structures and the model of the water, whose errors aren't in that spread."}, {"model": "with no outer waters", "equation": "[VO(H₂O)₅]²⁺ + C₃H₂O₄²⁻ ⇌ [VO(C₃H₂O₄)(H₂O)₃] + 2 H₂O", "known_error": "Against 553 binding constants that were measured, or follow from measured constants, ωB97M-V's values with no outer waters were 9.3 powers of ten off on average (185% of their mean size), with a mean error of +9.3. The other methods' average misses were: PBE0-D3(BJ) 10.0, r²SCAN-D4 10.1, LC-ωPBE-D3(BJ) 10.4, CCSD(T) 9.1 (on 188). Between like-charged cases that differ only in the ion or the ligand, the 2741 changes were off by 121% of their measured mean size, and 93% of the 1754 of a power of ten or more had the right sign. Within one oxidation state, the 2708 changes were off by 120% of their measured mean size, and 93% of the 1736 of a power of ten or more had the right sign. The check of ωB97M-V, whose marks were 2 powers of ten, 50% and 85%, was missed. For the 172 with a ligand that we class, like this one, as binding by two donors, the mean error was +9.8, with a standard deviation of 4.6. For the 77 with this case's charges, the mean error was +10.2, with a standard deviation of 3.4. For the 6 with this ion, the mean error was +13.8, with a standard deviation of 3.5. For the 6 with this ligand, the mean error was +11.8, with a standard deviation of 3.9.", "log₁₀ K of binding": {"ωB97M-V": 22.6, "PBE0-D3(BJ)": 23.6, "r²SCAN-D4": 24.1, "LC-ωPBE-D3(BJ)": 22.9}, "agreement": "The 4 methods agree in sign, and span 1.5, or 7% of ωB97M-V's value. They share the structures and the model of the water, whose errors aren't in that spread.", "in_another_continuum": {"ωB97M-V in C-PCM": 33.3}}], "free_energy's_parts_kJ_per_mol": {"ωB97M-V energy in a vacuum": -1728.1, "ωB97M-V SMD solvation": 1605.5, "B3LYP-D4 nuclear motion, with spin and symmetry": -6.4, "total with no outer waters": -129.0, "ωB97M-V change to the model with outer waters": 71.8, "total with 12 outer waters": -57.2}, "species": [{"species": "[VO(H₂O)₅]²⁺", "spin": "doublet", "spins_tried": ["doublet"], "ωB97M-V_⟨S²⟩": 0.769, "coordination_number": 6, "shape": "octahedral", "opposite_each_other": ["H₂O and H₂O", "H₂O and H₂O", "H₂O and O"], "bonds_to_the_centre": [{"donor": "O", "B3LYP-D4_lengths_Å": [1.573], "ωB97M-V_bond_orders": [2.19]}, {"donor": "H₂O", "B3LYP-D4_lengths_Å": [2.045, 2.05, 2.056, 2.06, 2.234], "ωB97M-V_bond_orders": [0.35, 0.34, 0.34, 0.34, 0.18]}], "ωB97M-V_charges_e": {"V": 1.46, "H₂O, on average": 0.19, "O": -0.43}, "ωB97M-V_spin_on_the_centre": 1.16, "most_positive_proton": {"on": "O", "ωB97M-V_charge_e": 0.454, "B3LYP-D4_bond_length_Å": 0.973}, "ωB97M-V_levels_eV": {"highest filled": -10.952, "lowest empty": -0.241}, "ωB97M-V_dipole_D": 12.25, "ωB97M-V_SMD_solvation_energy_kJ_per_mol": -1002.0, "B3LYP-D4_zero_point_energy_kJ_per_mol": 335.9, "symmetry_number": 4, "searched": {"relaxations by the learned potential": 396, "constitutions ranked by DFT": 13, "forms that DFT began to relax": 12}, "other_forms": [{"form": "[VO(H₂O)₄]²⁺", "spin": "doublet", "shape": "square pyramidal", "donors": {"H₂O": 4, "O": 1}, "free_energy_above_it_with_no_outer_waters_kJ_per_mol": {"ωB97M-V": 27.4, "PBE0-D3(BJ)": 23.2, "r²SCAN-D4": 28.2, "LC-ωPBE-D3(BJ)": 22.7}}], "its_clusters_with_outer_waters": [{"hydrogen_bonds_given_to_the_outer_waters": 10, "hydrogen_bonds_taken_from_them": 0, "ωB97M-V_charge_on_them_e": 0.78, "B3LYP-D4_bonds_to_the_centre_Å": {"O": [1.588], "H₂O": [2.02, 2.03, 2.058, 2.071, 2.228]}, "ωB97M-V_chemical_potential_less_that_with_no_outer_waters_kJ_per_mol": -55.7}, {"hydrogen_bonds_given_to_the_outer_waters": 9, "hydrogen_bonds_taken_from_them": 1, "ωB97M-V_charge_on_them_e": 0.7, "B3LYP-D4_bonds_to_the_centre_Å": {"O": [1.583], "H₂O": [2.028, 2.031, 2.039, 2.042, 2.388]}, "ωB97M-V_chemical_potential_less_that_with_no_outer_waters_kJ_per_mol": -37.8}, {"hydrogen_bonds_given_to_the_outer_waters": 10, "hydrogen_bonds_taken_from_them": 2, "ωB97M-V_charge_on_them_e": 0.74, "B3LYP-D4_bonds_to_the_centre_Å": {"O": [1.584], "H₂O": [2.012, 2.02, 2.05, 2.074, 2.325]}, "ωB97M-V_chemical_potential_less_that_with_no_outer_waters_kJ_per_mol": -48.5}]}, {"species": "C₃H₂O₄²⁻", "spin": "singlet", "ωB97M-V_most_negative_donor's_charge_e": -0.79, "ωB97M-V_levels_eV": {"highest filled": -9.178, "lowest empty": 1.145}, "ωB97M-V_dipole_D": 4.65, "ωB97M-V_SMD_solvation_energy_kJ_per_mol": -908.0, "B3LYP-D4_zero_point_energy_kJ_per_mol": 134.9, "symmetry_number": 1, "searched": {"relaxations by the learned potential": 176, "constitutions ranked by DFT": 1, "forms that DFT began to relax": 2}, "its_clusters_with_outer_waters": [{"hydrogen_bonds_given_to_the_outer_waters": 0, "hydrogen_bonds_taken_from_them": 9, "ωB97M-V_charge_on_them_e": -0.65, "ωB97M-V_chemical_potential_less_that_with_no_outer_waters_kJ_per_mol": -29.5}, {"hydrogen_bonds_given_to_the_outer_waters": 0, "hydrogen_bonds_taken_from_them": 9, "ωB97M-V_charge_on_them_e": -0.65, "ωB97M-V_chemical_potential_less_that_with_no_outer_waters_kJ_per_mol": -34.2}, {"hydrogen_bonds_given_to_the_outer_waters": 0, "hydrogen_bonds_taken_from_them": 9, "ωB97M-V_charge_on_them_e": -0.63, "ωB97M-V_chemical_potential_less_that_with_no_outer_waters_kJ_per_mol": -34.3}]}, {"species": "[VO(C₃H₂O₄)(H₂O)₃]", "spin": "doublet", "spins_tried": ["doublet"], "ωB97M-V_⟨S²⟩": 0.765, "coordination_number": 6, "shape": "distorted octahedral", "opposite_each_other": ["H₂O and O", "H₂O and carboxyl O of C₃H₂O₄", "H₂O and carboxyl O of C₃H₂O₄"], "bonds_to_the_centre": [{"donor": "carboxyl O of C₃H₂O₄", "B3LYP-D4_lengths_Å": [1.946, 1.951], "ωB97M-V_bond_orders": [0.49, 0.48]}, {"donor": "O", "B3LYP-D4_lengths_Å": [1.589], "ωB97M-V_bond_orders": [2.07]}, {"donor": "H₂O", "B3LYP-D4_lengths_Å": [2.093, 2.115, 2.33], "ωB97M-V_bond_orders": [0.29, 0.28, 0.14]}], "ωB97M-V_charges_e": {"V": 1.42, "C₃H₂O₄": -1.34, "H₂O, on average": 0.15, "O": -0.53}, "ωB97M-V_spin_on_the_centre": 1.12, "most_positive_proton": {"on": "O", "ωB97M-V_charge_e": 0.444, "B3LYP-D4_bond_length_Å": 0.972}, "ωB97M-V_levels_eV": {"highest filled": -9.982, "lowest empty": 0.371}, "ωB97M-V_dipole_D": 19.1, "ωB97M-V_SMD_solvation_energy_kJ_per_mol": -242.8, "B3LYP-D4_zero_point_energy_kJ_per_mol": 348.2, "symmetry_number": 1, "searched": {"relaxations by the learned potential": 220, "constitutions ranked by DFT": 32, "forms that DFT began to relax": 9}, "other_forms": [{"form": "[VO(C₃H₂O₄)(H₂O)₂]", "spin": "doublet", "shape": "square pyramidal", "donors": {"carboxyl O of C₃H₂O₄": 2, "O": 1, "H₂O": 2}, "free_energy_above_it_with_no_outer_waters_kJ_per_mol": {"ωB97M-V": 2.8, "PBE0-D3(BJ)": -2.5, "r²SCAN-D4": 3.0, "LC-ωPBE-D3(BJ)": -1.5}}], "B3LYP-D4_harmonic_wavenumbers_cm⁻¹": "49 56 88 102 113 125 132 145 163 167 185 196 239 253 258 290 309 359 377 383 391 431 446 461 492 534 570 648 653 660 735 818 956 971 980 1023 1163 1294 1303 1386 1393 1562 1577 1580 1641 1669 3044 3166 3733 3735 3758 3808 3810 3835", "B3LYP-D4_atoms_Å": "V 0.000 0.000 0.000; O -0.556 1.143 -1.474; C -1.182 0.821 -2.567; O -1.534 1.666 -3.392; C -1.436 -0.659 -2.821; C -1.974 -1.449 -1.635; O -1.398 -1.273 -0.483; O -2.901 -2.247 -1.787; H -0.457 -1.105 -3.075; H -2.101 -0.780 -3.682; O 0.870 1.717 0.822; O 1.328 -0.706 -0.511; O 0.077 -0.896 1.915; O -1.802 0.913 1.161; H 0.760 1.870 1.776; H 0.664 2.560 0.383; H 0.949 -0.943 2.340; H -0.524 -0.486 2.560; H -2.656 0.620 0.806; H -1.843 1.883 1.164", "its_clusters_with_outer_waters": [{"hydrogen_bonds_given_to_the_outer_waters": 6, "hydrogen_bonds_taken_from_them": 6, "ωB97M-V_charge_on_them_e": 0.16, "B3LYP-D4_bonds_to_the_centre_Å": {"carboxyl O of C₃H₂O₄": [1.962, 1.982], "O": [1.599], "H₂O": [2.009, 2.091, 2.352]}, "ωB97M-V_chemical_potential_less_that_with_no_outer_waters_kJ_per_mol": -26.3}], "the_first_cluster's_B3LYP-D4_atoms_Å": "V 0.000 0.000 0.000; O -0.787 1.175 -1.360; C -1.476 0.895 -2.413; O -1.994 1.780 -3.109; C -1.626 -0.569 -2.804; C -1.975 -1.472 -1.633; O -1.205 -1.453 -0.605; O -2.983 -2.203 -1.677; H -0.642 -0.895 -3.185; H -2.366 -0.668 -3.603; O 0.642 1.684 0.888; O 1.365 -0.494 -0.669; O 0.276 -1.000 1.815; O -1.988 0.485 1.159; H 0.963 1.679 1.835; H 0.282 2.600 0.672; H 1.237 -1.058 2.086; H -0.156 -0.520 2.567; H -2.631 -0.259 1.097; H -2.488 1.290 0.876; O -0.276 4.112 0.496; H -0.841 4.132 1.303; H -0.913 4.126 -0.253; O -2.256 -1.727 4.857; H -2.054 -2.282 4.061; H -1.761 -2.134 5.584; O -1.718 -3.015 2.492; H -0.946 -2.498 2.189; H -2.465 -2.645 1.970; O 1.476 1.557 3.421; H 2.038 0.761 3.314; H 0.616 1.205 3.739; O -4.738 -2.223 -3.816; H -4.108 -2.217 -3.059; H -5.377 -2.917 -3.598; O -3.694 -1.734 1.012; H -3.626 -2.036 0.079; H -4.638 -1.728 1.229; O -2.213 3.989 -1.518; H -2.097 3.269 -2.189; H -2.598 4.744 -1.986; O 3.982 -0.278 0.267; H 4.283 0.641 0.189; H 3.112 -0.300 -0.188; O -3.415 2.726 0.575; H -4.373 2.626 0.471; H -3.096 3.226 -0.217; O 2.798 -0.816 2.643; H 3.244 -1.521 3.137; H 3.351 -0.638 1.839; O -1.059 0.478 3.734; H -1.596 0.626 2.922; H -1.512 -0.246 4.232; O -1.980 3.768 2.696; H -2.613 3.375 2.051; H -1.609 3.007 3.168"}], "notes_on_the_results": {"doubts": ["[VO(H₂O)₅]²⁺: In a cluster with outer waters: It has an imaginary wavenumber of 115i cm⁻¹, which was counted as real, so it may not be a minimum."]}, "run_times": ["a search by a learned potential (OrbMol-v2, with a cheap continuum), with single points by B3LYP-D4 in C-PCM water in PySCF, 4 runs (3 to 20 atoms): 18 to 168 s each on 8 vCPUs (AMD EPYC, Intel Xeon).", "relaxation of the likeliest forms by B3LYP-D4 in C-PCM water, in PySCF, 3 runs (17 atoms): 170 to 589 s each on 8 vCPUs (AMD EPYC).", "a search by a learned potential (OrbMol-v2, with a cheap continuum), with single points and forces by B3LYP-D4 in C-PCM water in PySCF (17 atoms): 227 s on 8 vCPUs (AMD EPYC).", "relaxation of the likeliest forms by B3LYP-D4 in C-PCM water, in PySCF, 2 runs (3 to 9 atoms): 17 to 71 s each on 4 vCPUs (AMD EPYC).", "vibrations by B3LYP-D4 in C-PCM water, in PySCF, 2 runs (3 to 9 atoms): 5 to 139 s each on 4 vCPUs (AMD EPYC).", "def2-TZVPD single points in PySCF, in four functionals in SMD water, and in ωB97M-V also in C-PCM and a vacuum, 11 runs (3 to 20 atoms): 11 to 1,229 s each on 4 vCPUs (AMD EPYC).", "vibrations by B3LYP-D4 in C-PCM water, in PySCF, 5 runs (14 to 20 atoms): 173 to 766 s each on 16 vCPUs (AMD EPYC, Intel Xeon).", "a search of outer waters by a learned potential (OrbMol-v2, with a cheap continuum), 7 runs (45 to 56 atoms): 874 to 1,393 s each on 32 vCPUs (AMD EPYC).", "relaxation with outer waters by B3LYP-D4 in C-PCM water, in PySCF, 6 runs (45 to 53 atoms): 764 to 2,000 s each on 16 vCPUs (AMD EPYC, Intel Xeon).", "vibrations with outer waters by B3LYP-D4 in C-PCM water, in PySCF, 16 runs (45 to 56 atoms): 1,426 to 2,547 s each on 32 vCPUs (AMD EPYC, Intel Xeon).", "def2-TZVPD single points in PySCF, in three functionals in SMD water, 6 runs (45 to 53 atoms): 601 to 1,956 s each on 16 vCPUs (AMD EPYC, Intel Xeon).", "a search by a learned potential (OrbMol-v2, with a cheap continuum), with single points and forces by B3LYP-D4 in C-PCM water in PySCF (23 atoms): 1,156 s on 16 vCPUs (AMD EPYC).", "relaxation of the likeliest forms by B3LYP-D4 in C-PCM water, in PySCF (23 atoms): 1,353 s on 16 vCPUs (AMD EPYC).", "relaxation with outer waters by B3LYP-D4 in C-PCM water, in PySCF (56 atoms): 1,920 s on 32 vCPUs (Intel Xeon).", "def2-TZVPD single points in PySCF, in three functionals in SMD water (56 atoms): 1,871 s on 32 vCPUs (Intel Xeon)."]}